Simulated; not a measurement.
{"formula": "NaMgCo2F8", "space_group": "Cmmm", "property": "orbital make-up of the electronic states", "method": {"name": "r²SCAN+U (U = 2.3 eV on Co), with Löwdin's projections of the states", "program": "our DFT code", "known_error": "In our tests on eleven compounds of Cr to Ni, VASP's U, which acts on other orbitals than our DFT code's, gave the d states 1 to 9 points more of the valence edge, in one made the lowest empty state another band's, and moved the d states' centre up by up to 0.4 eV and the anion's p down by up to 0.6 in the five where those were compared, while another choice of orbitals often changes a share by 10 to 60% of itself."}, "notes": ["Our DFT code projects the states on free atoms' orbitals, made orthogonal by Löwdin's method, and our own script averages over energy, so counts and shares are approximate.", "A shell's centre is the mean energy of the middle 80% of its filled states, over all its element's atoms, and its marks are the means around their 10% and 90% points. Its count includes its share of the bonds, so a formally empty shell has one too.", "What a shell has below the lowest energy that is counted, as in the 2s bands of N, O and F, is left out, so its count can be short.", "Energies are from the valence-band top, and states are counted down to −12 eV. A shell may have gaps between its marks, so its centre is a mean and needn't be a level. Weight in a distant band can pull a mark far out, and the centre too.", "The U lowers the filled states of the shell that it acts on and raises the empty ones, so these figures depend on its size.", "The shares of the highest filled and the lowest empty state are means over any states that are degenerate with them. Those within 0.3 eV can differ, since a flatter band nearby can outweigh that state.", "The rest of the states lies in shells that aren't named, such as most elements' outer s, or in no orbital, as between the atoms. Most metals' empty p shells aren't projected on, so their neighbours' counts and shares take in part of that weight.", "The remaining notes are on the crystal's structure and ground state.", "In our tests on five chlorides and bromides, the gap in r²SCAN with a U was up to 1.5 eV too narrow. We have tested no fluoride, whose gap may be several eV too narrow.", "r²SCAN+U can choose the wrong magnetic order, or give one to a crystal that really has none."], "caution": "The crystal's structure or ground state is in some doubt; see the notes after the results.", "values": {"filled_shells": {"Co 3d": {"electrons_per_atom": 6.8, "centre_eV": -4.2, "lower_mark_eV": -6.8, "upper_mark_eV": -1.1}, "F 2p": {"electrons_per_atom": 5.7, "centre_eV": -3.85, "lower_mark_eV": -5.8, "upper_mark_eV": -2.5}}, "shares_within_0.3_eV_of_the_valence_band_top_percent": {"Co 3d": 88, "F 2p": 11}, "shares_within_0.3_eV_of_the_conduction_band_bottom_percent": {"Co 3d": 83, "F 2p": 16, "the rest": 1}, "shares_of_the_highest_filled_state_percent": {"Co 3d": 88, "F 2p": 12}, "shares_of_the_lowest_empty_state_percent": {"Co 3d": 84, "F 2p": 15, "the rest": 1}}, "structure": {"cell": {"a": 6.544, "b": 6.753, "c": 6.324}, "sites": [["Na", "2a", 0, 0, 0], ["Mg", "2d", 0, 0, 0.5], ["Co", "4l", 0, 0.5, 0.2512], ["F", "4i", 0, 0.3226, 0], ["F", "4j", 0, 0.3038, 0.5], ["F", "8o", 0.2086, 0, 0.2746]], "relaxed_in": "r²SCAN+U (U = 2.3 eV on Co)", "starting_structure": "a calculated one from the Alexandria database"}, "ground_state": {"method": "r²SCAN+U", "program": "our DFT code", "energy_above_hull_meV_per_atom": 30, "magnetic_order": "antiferromagnetic"}, "notes_on_the_results": {"notes": ["The remaining notes are on the crystal's structure and ground state.", "The electrons with a U may settle in several states, and this is the lowest that a search found in this cell."]}, "run_times": {"this_property": ["Our DFT code, r²SCAN+U single point with density of states (24 atoms, 90 k-points, 648-point k-mesh for the density of states, spin-polarised): 2.1 min on 16 vCPUs (Intel Xeon)."]}}